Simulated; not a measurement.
{"formula": "C7H8MnN4O3", "space_group": "P-1", "property": "relaxed structure and formation energy", "method": {"name": "r²SCAN+rVV10", "program": "dft", "known_error": "On molecular and organic crystals with hydrogen in our tests, none with a Hubbard U, it put 14 formation energies 0.1 eV per atom below their measured enthalpies, and made volumes 5% too small, on average. Its competing phases and elements may have used any of our builds. Put on one zero, their energies agreed within 0.13 meV per atom in nine of ten, but about one magnetic run in fifty ended in another state."}, "notes": ["The hull is built from a list of measured and predicted phases of these elements, in the same method. Most of those were relaxed by a learned potential and then loosely by DFT, which in a few left the potential's cell as it was.", "In our tests the cohesive energies of 22 transition metals missed by 0.4 eV per atom on average, and a compound carries its elements' errors in proportion.", "The formation energy leaves out zero-point energy, which matters with so much hydrogen, and in our tests those of compounds rich in N–H bonds lay 0.06 to 0.19 eV per atom below their measured enthalpies.", "An organic compound can lie far above the hull and still keep, since its bonds change only over high barriers.", "The groups are judged by their atoms' distances, and leave out bonds to metals.", "A label such as Mn1 counts that element's sites, in the structure's order.", "The formation energy is relative to antiferromagnetic δ-Mn (lower in r²SCAN+rVV10 than its usual form), graphite, O₂ molecules, N₂ molecules and H₂ molecules.", "Our list of phases has no other structure of this formula, so none was compared.", "r²SCAN makes azides too stable beside N₂. In our tests without dispersion, 11 metal azides all came out below their measured formation enthalpies (Gray and Waddington, 1956, Proc. R. Soc. Lond. A 235, 106), by 0.5 to 1.1 eV for each N₃ group. So an azide can seem stable though the real one would release energy by giving off N₂.", "Without a U, the gap in r²SCAN+rVV10 of a compound with moments on an open d shell can be several times too narrow.", "r²SCAN+rVV10 can choose the wrong magnetic order, or give one to a crystal that really has none."], "structure": {"cell": {"a": 7.264, "b": 7.43, "c": 9.395, "alpha": 82.42, "beta": 72.81, "gamma": 62.15}, "sites": [["Mn", "1a", 0, 0, 0], ["Mn", "1e", 0.5, 0.5, 0], ["C", "2i", 0.0982, 0.7349, 0.5462], ["C", "2i", 0.1114, 0.688, 0.4051], ["C", "2i", 0.2094, 0.647, 0.7817], ["C", "2i", 0.216, 0.5863, 0.6357], ["C", "2i", 0.2451, 0.4895, 0.3496], ["C", "2i", 0.3472, 0.3879, 0.5802], ["C", "2i", 0.3625, 0.3396, 0.4384], ["O", "2i", 0.1336, 0.8353, 0.8052], ["O", "2i", 0.1508, 0.2067, 0.8848], ["O", "2i", 0.2809, 0.5105, 0.8771], ["N", "2i", 0.2636, 0.4433, 0.2033], ["N", "2i", 0.3039, 0.818, 0.0636], ["N", "2i", 0.3497, 0.9087, 0.1312], ["N", "2i", 0.3909, 0.9998, 0.1972], ["H", "2i", -0.0062, 0.8878, 0.5902], ["H", "2i", 0.0164, 0.8034, 0.3376], ["H", "2i", 0.1256, 0.5394, 0.1737], ["H", "2i", 0.1736, 0.3203, 0.9044], ["H", "2i", 0.2966, 0.1122, 0.8312], ["H", "2i", 0.2943, 0.2956, 0.1947], ["H", "2i", 0.4453, 0.2725, 0.6456], ["H", "2i", 0.4675, 0.186, 0.3951]], "relaxed_in": "r²SCAN+rVV10", "before_relaxation": {"source": "a measured one from the Crystallography Open Database", "space_group": "P-1", "cell": {"a": 7.496, "b": 7.594, "c": 9.466, "alpha": 83.2, "beta": 73.13, "gamma": 62.11}, "sites": [["Mn", "1a", 0, 0, 0], ["Mn", "1e", 0.5, 0.5, 0], ["C", "2i", 0.1068, 0.7241, 0.5459], ["C", "2i", 0.1209, 0.6765, 0.4055], ["C", "2i", 0.2127, 0.6414, 0.7818], ["C", "2i", 0.2223, 0.5807, 0.6335], ["C", "2i", 0.2519, 0.4834, 0.3499], ["C", "2i", 0.3514, 0.3873, 0.5775], ["C", "2i", 0.3665, 0.3387, 0.4366], ["O", "2i", 0.1257, 0.8255, 0.8086], ["O", "2i", 0.1439, 0.2011, 0.8796], ["O", "2i", 0.292, 0.5082, 0.8704], ["N", "2i", 0.2738, 0.4359, 0.2011], ["N", "2i", 0.3004, 0.8183, 0.0643], ["N", "2i", 0.3476, 0.9056, 0.1319], ["N", "2i", 0.3919, 0.9914, 0.1972], ["H", "2i", 0.0189, 0.8537, 0.5826], ["H", "2i", 0.0429, 0.7735, 0.3483], ["H", "2i", 0.1453, 0.5004, 0.186], ["H", "2i", 0.148, 0.29, 0.909], ["H", "2i", 0.271, 0.121, 0.836], ["H", "2i", 0.3121, 0.3048, 0.1976], ["H", "2i", 0.4281, 0.2898, 0.6351], ["H", "2i", 0.4536, 0.209, 0.4]]}}, "values": {"formation_energy_eV_per_atom": -0.366, "energy_above_hull_meV_per_atom": 212, "cohesive_energy_eV_per_atom": 4.88, "band_gap_eV": 2.08, "gap_is_direct": false, "least_direct_gap_eV": 2.11, "density_g_per_cm3": 1.95, "volume_Å3_per_atom": 9.31, "magnetic_order": "ferrimagnetic", "kind_of_order_is_decided_in_this_method": true, "net_moment_μB_per_formula_unit": 0.0, "covalent_groups_of_non_metals_per_formula_unit": {"C7H6NO2": 1, "H2O": 1, "N3": 1}, "dimensions_of_bonding": 2, "is_polar": false, "nearest_neighbours_Å": {"O–H": 0.98, "N–H": 1.02, "C–H": 1.08, "N–N": 1.16, "C–O": 1.26, "C–C": 1.38, "Mn–O": 2.05, "Mn–N": 2.17}, "neighbours": {"Mn1": "4 O (2 at 2.05 and 2 at 2.27 Å) and 2 N at 2.20 Å [MnO₄N₂ octahedron, uneven bonds, angles 86 to 94°; 2 more N at 2.91 Å]", "Mn2": "4 N (2 at 2.17 and 2 at 2.30 Å) and 2 O at 2.20 Å [MnN₄O₂ octahedron, angles 84 to 96°]", "C1, C2, C6 and C7": "1 H at 1.08 Å and 2 C at 1.38 to 1.40 Å (C–C–C 120 to 121°)", "C3": "2 O at 1.26 and 1.28 Å (123° apart) and 1 C at 1.48 Å", "C4": "3 C (2 at 1.40 and 1 at 1.48 Å)", "C5": "2 C at 1.40 Å and 1 N at 1.41 Å", "O1 and O3": "1 C at 1.26 to 1.28 Å and 1 Mn at 2.05 to 2.20 Å (C–O–Mn 125 to 131°)", "O2": "2 H at 0.98 Å (101° apart) and 1 Mn at 2.27 Å", "N1": "2 H at 1.02 Å (110° apart), 1 C at 1.41 Å and 1 Mn at 2.30 Å (C–N–Mn 122°)", "N2": "1 N at 1.19 Å and 2 Mn at 2.17 and 2.20 Å", "N3": "2 N at 1.16 and 1.19 Å (179° apart)", "N4": "1 N at 1.16 Å", "H1, H2, H7 and H8": "1 C at 1.08 Å", "H3": "1 N at 1.02 Å, facing 1 O at 2.18 Å (N–H···O 168°)", "H4": "1 O at 0.98 Å, facing 1 O at 1.87 Å (O–H···O 160°)", "H5": "1 O at 0.98 Å, facing 1 N at 1.96 Å (O–H···N 148°)", "H6": "1 N at 1.02 Å, facing 1 N at 1.97 Å (N–H···N 170°)"}, "shortest_distances_of_other_pairs_Å": {"Mn–Mn": 3.79}, "lowest_mixture_of_other_formulas": [{"formula": "NH4CH2O2N", "space_group": "Ibam", "share_of_atoms": 0.399, "formation_energy_eV_per_atom": -0.731, "structure_is_from": "the Materials Project"}, {"formula": "C", "share_of_atoms": 0.225}, {"formula": "C3H6N6", "space_group": "P2_1/c", "share_of_atoms": 0.217, "formation_energy_eV_per_atom": -0.23}, {"formula": "Mn3O4", "space_group": "I4_1/amd", "share_of_atoms": 0.101, "formation_energy_eV_per_atom": -2.125}, {"formula": "NH3", "space_group": "P2_13", "share_of_atoms": 0.058, "formation_energy_eV_per_atom": -0.365, "structure_is_from": "the Materials Project"}], "energy_above_that_mixture_meV_per_atom": 212}, "measured": ["Measured at an unlisted temperature: a = 7.496 Å, b = 7.594 Å, c = 9.466 Å, α = 83.20°, β = 73.13° and γ = 62.11° (Sengupta et al., Dalton transactions, 2010; COD 7026074). The relaxed volume is 6.0% smaller. In the measured cell, the relaxed fractional coordinates put every atom but H within 0.12 Å of its measured place, and every H within 0.36 Å. A measured place of H is often rough, above all where it was found with X-rays, which hardly see H and put it too near the atom that it is bonded to.", "Measured: volume 9.91 Å³/atom (293 K, diffraction)."], "notes_on_the_results": {"notes": ["DFT reaches this structure both by itself and after a learned potential has taken the relaxation's first steps. No distortion of lower symmetry was looked for, except any that an order of spins or orbitals brings, so the crystal may be unstable against one.", "Its volume ends 6% smaller than in the measured structure from which it began. The calculation leaves out thermal and zero-point expansion.", "Through its 4 O and 2 N, Mn1 shares corners with 2 Mn (Mn–N–Mn 121°). Through its 2 O and 4 N, Mn2 shares corners with 2 Mn (Mn–N–Mn 121°). That count leaves out C.", "The strongest bonds, judged by their lengths, form layers, and the shortest contact between those is O–H at 1.87 Å. Between atoms other than H it is O–O at 2.81 Å.", "The band gap runs from the top of the valence bands at the zone-boundary point k = (0, 0.5, −0.5) in the spin of the positive moments to the bottom of the conduction bands at a point near k = (−0.3, 0.33, 0.17) in the other. The least direct gap within one spin lies at the zone-boundary point k = (0, 0.5, −0.5). Here k is in the reciprocal axes of the conventional cell."]}, "run_times": {"relaxation_and_ground_state": ["The learned potential PET-OMat, first guess at the structure, which DFT may not use (46 atoms): 18 s on 4 vCPUs (Intel Xeon).", "r²SCAN+rVV10 single point, 19 runs (spin-polarised): from 6 s (46 atoms, 24 k-points, light settings) to 22 s (92 atoms, 16 k-points, light settings) on 16 vCPUs (AMD EPYC), summing to 4.4 min.", "r²SCAN+rVV10 relaxation, 7 runs (spin-polarised): from 29 s (46 atoms, 18 k-points, 10 steps) to 2.0 min (92 atoms, 60 k-points, 5 steps) on 16 vCPUs (AMD EPYC), summing to 6.6 min.", "r²SCAN+rVV10 single point with band energies, 3 runs (46 atoms, 120 k-points, spin-polarised): from 34 s (bands at 15 k-points) to 66 s (bands at 106 k-points) on 16 vCPUs (AMD EPYC), summing to 2.5 min.", "Together these used 3.6 vCPU-hours."]}}